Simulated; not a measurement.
{"material": "amorphous Ag₂₂In₁₂S₃₈Se₂₈", "family": "selector and phase-change alloys", "design": {"base": "S", "second": "Ag", "second_percent": 22, "third": "Se", "third_percent": 28, "fourth": "In", "fourth_percent": 12}, "nominal_atomic_percent": {"Ag": 22.0, "In": 12.0, "S": 38.0, "Se": 28.0}, "method": "One cell of this glass, which learned potentials quenched from the melt and DFT then relaxed. One cell's values scatter about the glass's. The melts were cooled under a load, which was chosen to bring six trial glasses near their measured densities. So fast a quench leaves more disorder than a real glass has, and the composition may really crystallise or unmix. VASP then calculated the cells in r²SCAN+rVV10 at one k-point, without spin. A cell counts as relaxed if no force is over 0.15 eV/Å. A learned potential proposes how the ions follow a strain or a field, and directions in which it slides are pinned. That can leave one cell's modulus a fifth too high. The moduli are Voigt's averages, an upper bound. Neighbours are counted within 0.4 Å of the sum of their covalent radii but not across four-membered rings, and their means are over the atoms. The mean bond length averages each kind of bond's median. The formation energy is from the elements' crystals and molecules, whose runs had their own cutoff and k-meshes, with no correction. The electrons' responses are plain r²SCAN's. The spectrum is of independent electrons on a finer mesh, with the empty bands raised by HSE06's shift. Tauc's line is fitted where α is 100,000 to 400,000 per cm. The index is at 1550 nm, from that spectrum alone. The index leaves out the defects' absorption, below the Tauc gap or under 0.25 eV in r²SCAN. A nearly gapless cell's index can be a fifth from the others'.", "check_against_measurements": {"summary": "Against measurements on chalcogenide films and glasses, this method's mean error, and its root-mean-square error in a change, were: density 3% low and 4% (32 cases, and 1 with no value); Young's modulus 14% low and 20% (32 cases); index 7% high and 11% (18 cases); dielectric constant κ 4% high and 24% (8 cases, and 2 with no value); Tauc gap 22% low and 29% (27 cases). Over amorphous materials of all sorts, they were 1% high and 2% for 50 bond lengths, and 1% high and 13% for 53 coordination numbers. Between like materials the Tauc gap did no better than predicting no change. There were too few cases to judge dielectric constant κ. No formation energy or thermal conductivity was compared.", "properties": {"density": {"bar": "met", "least_change_taken_as_resolved": "10%"}, "Young's modulus": {"bar": "missed, with an error in a change of 20%, against a bar of 13% and 44% for predicting no change", "least_change_taken_as_resolved": "22%"}, "refractive index": {"bar": "missed, with an error in a change of 11%, against a bar of 3.5% and 22% for predicting no change", "least_change_taken_as_resolved": "13%"}, "mean bond length": {"bar": "missed, with an error in a change of 2.7% among films, against a bar of 2% and 22% for predicting no change", "least_change_taken_as_resolved": "4%"}, "mean coordination number": {"bar": "missed, with an error in a change of 13% (15% among films), against a bar of 10% and 69% for predicting no change", "least_change_taken_as_resolved": "17%"}}, "failed": {"Tauc gap, between like materials": "an error in a change of 29%, against a bar of 9% and 24% for predicting no change"}}, "atoms_in_the_cell": {"Ag": 22, "In": 12, "S": 38, "Se": 28}, "density_g_per_cm3": 5.08, "youngs_modulus_gpa": 32.52, "mean_coordination": 3.88, "mean_bond_length_angstrom": 2.583, "formation_energy_ev_per_atom": -0.14, "bulk_modulus_gpa": 35.288, "shear_modulus_gpa": 12.076, "failures": [], "structure_from_the_learned_potential": {"cubic_cell_side_angstrom": 13.21, "positions_angstrom": {"Ag": [[3.6, 9.072, 10.568], [4.349, 2.283, 9.994], [11.311, 8.147, 8.578], [1.7, 7.909, 3.121], [4.557, 2.163, 4.129], [0.557, 4.408, 10.66], [3.877, 13.197, 11.801], [8.651, 10.508, 11.293], [1.042, 8.889, 9.272], [7.905, 7.221, 5.788], [2.977, 11.158, 5.522], [7.809, 5.529, 1.651], [6.435, 3.767, 13.119], [1.462, 2.741, 0.728], [8.375, 3.561, 4.268], [12.814, 11.392, 0.307], [11.77, 13.078, 8.197], [11.71, 2.259, 2.646], [1.756, 2.363, 5.344], [2.007, 11.686, 9.67], [9.516, 0.594, 1.522], [6.195, 8.316, 1.189]], "In": [[10.383, 3.507, 12.819], [10.8, 5.931, 3.253], [5.443, 6.075, 9.817], [3.849, 5.521, 3.66], [9.693, 9.41, 2.45], [12.053, 4.264, 6.816], [3.936, 6.4, 12.802], [12.376, 11.489, 4.064], [5.846, 10.981, 9.185], [9.836, 7.449, 12.972], [7.713, 0.635, 11.352], [6.978, 1.509, 7.533]], "S": [[10.563, 2.352, 8.267], [11.33, 8.284, 11.131], [12.383, 2.069, 5.143], [3.241, 6.337, 8.595], [0.603, 7.605, 12.765], [5.302, 5.958, 1.686], [1.02, 0.124, 3.31], [11.572, 0.238, 5.682], [4.624, 4.408, 11.485], [6.96, 2.458, 9.885], [10.614, 9.706, 4.832], [1.838, 6.649, 0.9], [0.14, 0.722, 1.555], [5.92, 4.449, 4.738], [11.491, 7.725, 1.636], [12.31, 7.414, 6.42], [7.112, 1.336, 4.679], [5.667, 11.757, 3.593], [5.994, 11.966, 11.433], [1.891, 11.616, 12.318], [0.961, 0.682, 8.762], [8.466, 7.31, 3.307], [7.479, 11.653, 2.786], [5.05, 0.712, 0.94], [10.023, 1.116, 12.363], [5.609, 7.844, 11.531], [6.996, 1.402, 0.553], [2.397, 1.96, 11.615], [5.591, 10.528, 5.29], [9.208, 2.232, 6.748], [0.809, 10.136, 2.424], [7.708, 12.228, 7.974], [8.328, 9.352, 0.282], [2.81, 9.867, 12.854], [1.393, 4.432, 6.763], [10.869, 11.624, 1.97], [11.486, 10.358, 11.445], [9.859, 3.816, 2.191]], "Se": [[8.75, 0.04, 4.014], [3.652, 10.161, 8.223], [0.204, 5.754, 4.213], [5.745, 8.441, 4.529], [9.258, 12.458, 9.54], [1.655, 6.991, 10.902], [5.613, 4.038, 6.877], [7.53, 8.852, 9.46], [9.252, 10.889, 6.126], [4.528, 0.654, 7.928], [11.704, 5.442, 9.277], [12.75, 4.36, 13.036], [7.112, 5.561, 7.914], [12.442, 10.764, 9.45], [8.556, 5.352, 12.196], [0.949, 8.525, 6.617], [4.027, 2.548, 1.639], [1.694, 4.1, 3.22], [3.487, 7.713, 5.035], [9.905, 3.978, 9.741], [3.459, 0.549, 5.823], [0.424, 1.565, 10.677], [4.392, 10.26, 1.131], [2.396, 4.277, 8.73], [8.971, 8.85, 7.57], [2.469, 11.608, 2.705], [0.508, 10.888, 6.348], [9.973, 5.334, 5.663]]}}, "structure_relaxed_by_dft": {"cubic_cell_side_angstrom": 13.29, "positions_angstrom": {"Ag": [[3.522, 9.159, 10.551], [4.418, 2.383, 10.125], [11.418, 8.106, 8.581], [1.644, 8.053, 3.228], [4.444, 1.323, 4.209], [0.465, 4.382, 10.739], [3.896, 13.263, 11.701], [8.806, 10.544, 11.31], [0.916, 8.884, 9.403], [7.856, 7.184, 5.83], [2.966, 11.226, 5.29], [7.899, 5.924, 1.528], [6.441, 3.882, 0.177], [1.616, 2.873, 0.837], [8.53, 3.537, 4.508], [12.841, 11.596, 0.325], [11.975, 13.132, 8.152], [11.851, 2.271, 2.712], [2.129, 2.644, 5.234], [2.011, 11.738, 9.651], [9.552, 0.659, 1.542], [6.218, 8.402, 0.898]], "In": [[10.539, 3.541, 13.097], [10.845, 6.035, 3.369], [5.497, 6.075, 9.873], [3.918, 5.574, 3.617], [9.76, 9.498, 2.472], [12.12, 4.054, 6.8], [3.898, 6.453, 12.803], [12.443, 11.594, 4.096], [5.962, 10.95, 9.3], [9.93, 7.513, 13.061], [7.826, 0.7, 11.387], [6.919, 1.526, 7.574]], "S": [[10.558, 2.324, 8.33], [11.457, 8.3, 11.193], [12.649, 1.988, 5.197], [3.2, 6.29, 8.757], [0.611, 7.662, 12.883], [5.334, 6.015, 1.596], [1.023, 0.141, 3.282], [11.624, 0.253, 5.695], [4.767, 4.412, 11.623], [7.027, 2.538, 9.913], [10.7, 9.812, 4.877], [1.89, 6.826, 0.968], [0.152, 0.775, 1.532], [6.004, 4.523, 4.693], [11.571, 7.805, 1.678], [12.451, 7.41, 6.2], [7.018, 1.344, 4.715], [5.663, 11.805, 3.401], [6.06, 12.079, 11.509], [1.832, 11.759, 12.321], [0.959, 0.752, 8.951], [8.546, 7.389, 3.399], [7.546, 11.737, 2.79], [5.2, 0.655, 0.874], [10.168, 1.167, 12.457], [5.555, 7.942, 11.524], [7.083, 1.475, 0.541], [2.423, 1.98, 11.773], [5.495, 10.709, 5.202], [9.232, 2.137, 6.778], [0.741, 10.219, 2.402], [7.729, 12.311, 8.023], [8.406, 9.455, 0.262], [2.643, 9.964, 12.789], [1.418, 4.459, 6.82], [10.879, 11.78, 2.021], [11.586, 10.366, 11.506], [9.988, 3.82, 2.364]], "Se": [[8.698, 0.059, 4.101], [3.717, 10.259, 8.268], [0.156, 6.022, 4.412], [5.762, 8.585, 4.565], [9.303, 12.548, 9.575], [1.645, 6.988, 11.0], [5.536, 4.041, 6.779], [7.7, 8.833, 9.503], [9.282, 10.952, 6.148], [4.469, 0.644, 8.17], [11.85, 5.419, 9.245], [12.954, 4.413, 13.195], [7.046, 5.568, 7.859], [12.491, 10.832, 9.492], [8.696, 5.33, 12.346], [0.973, 8.547, 6.722], [4.034, 2.233, 1.881], [1.735, 4.172, 3.19], [3.536, 7.779, 5.061], [9.951, 4.043, 9.674], [3.127, 0.507, 6.226], [0.409, 1.511, 10.918], [4.254, 10.217, 0.991], [2.388, 4.212, 8.803], [9.091, 8.839, 7.565], [2.395, 11.714, 2.607], [0.596, 10.907, 6.367], [10.083, 5.386, 5.824]]}}, "run_times": ["melt and quench on the learned potential PET-MAD-S 1.6 (with VASP's single points, to correct its pressure), 6 runs (100 atoms): 5,549 to 7,376 s each on 4 vCPUs (AMD EPYC).", "r²SCAN+rVV10 relaxation in VASP, 6 runs (100 atoms): 508 to 2,329 s each on 16 vCPUs (AMD EPYC, Intel Xeon).", "a step, with no result, 4 runs: 103 to 161 s each on 16 vCPUs (AMD EPYC, Intel Xeon).", "r²SCAN+rVV10 elastic constants in VASP, with no result: 287 s on 16 vCPUs (AMD EPYC).", "HSE06 levels in VASP, 4 runs (100 atoms): 169 to 1,043 s each on 16 vCPUs (AMD EPYC, Intel Xeon).", "r²SCAN optical spectrum in VASP, 4 runs (100 atoms): 667 to 999 s each on 16 vCPUs (AMD EPYC, Intel Xeon).", "r²SCAN+rVV10 elastic constants in VASP, 5 runs (100 atoms): 985 to 1,164 s each on 16 vCPUs (AMD EPYC, Intel Xeon)."]}